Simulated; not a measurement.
{"formula": "Ca4LaAg2", "space_group": "P2_1/m", "property": "magnetic ground state among collinear orders", "method": {"name": "r²SCAN", "program": "dft", "known_error": "On metals with no moment on V to Ni or in an f shell in our tests, it told rightly whether a magnet has a net moment or is an antiferromagnet in 4 of 7, gave moments to 7 of 18 that have no magnetic order, and made weak magnets' moments several times too large. Its competing phases and elements may have used any of our builds. Put on one zero, their energies agreed within 0.13 meV per atom in nine of ten, but about one magnetic run in fifty ended in another state."}, "notes": ["The moments are spins alone, and a site's is that within a sphere whose radius is about 0.4 of its atom's shortest bond.", "A label such as Ca3 counts that element's sites, in the structure's order."], "caution": "Some of these results are doubtful; see the notes after them.", "values": {"magnetic_order": "antiferromagnetic", "kind_of_order_is_decided_in_this_method": true, "net_moment_μB_per_formula_unit": 0.0, "site_moments_μB": {"Ca3": [0.06, -0.06], "La": [0.24, -0.24], "Ag1": [0.04, -0.04]}, "list_of_orders": [{"order": "the ground state's order (spins opposed in none of the La–La pairs at 4.19 Å, none at 7.07 Å and all at 8.58 Å)", "energy_meV_per_magnetic_atom": -25}, {"order": "spins opposed in none of the La–La pairs at 4.19 Å, all at 7.07 Å and none at 8.58 Å", "energy_meV_per_magnetic_atom": -13.6}, {"order": "spins opposed in none of the La–La pairs at 4.19 Å, all at 7.07 Å and all at 8.58 Å", "energy_meV_per_magnetic_atom": -10.8}, {"order": "spins opposed in all of the La–La pairs at 4.19 Å, none at 7.07 Å and none at 8.58 Å", "energy_meV_per_magnetic_atom": -6.9}, {"order": "parallel spins (0.1 μB on La)", "energy_meV_per_magnetic_atom": 0}]}, "structure": {"cell": {"a": 8.466, "b": 6.699, "c": 8.833, "beta": 112.71}, "sites": [["Ca", "2e", 0.1094, 0.25, 0.4793], ["Ca", "2e", 0.8443, 0.25, 0.7594], ["Ca", "4f", 0.2678, 0.5009, 0.9172], ["La", "2e", 0.4904, 0.25, 0.3538], ["Ag", "2e", 0.0879, 0.25, 0.1239], ["Ag", "2e", 0.4811, 0.25, 0.7503]], "relaxed_in": "r²SCAN", "starting_structure": "a calculated one from the Alexandria database"}, "ground_state": {"method": "r²SCAN", "program": "dft", "energy_above_hull_meV_per_atom": 87}, "notes_on_the_results": {"notes": ["By their coarse meshes of k-points, the list's energies can be several meV off.", "Spins are parallel out to 7.15 Å, and opposed in all of the La–La pairs at 8.47 Å and in all at 8.67 Å. The spins form alternating (100) layers, 7.8 Å apart. Only some starts reach its moments, and DFT often gives such a metal moments that the real one lacks, so this one's may not be real.", "This is the lowest state found from 11 collinear starts. The list's distances and energies, per La, are from rougher runs with fewer k-points, on the structure relaxed from parallel spins. With the two compared states relaxed and with the full k-points, this state lies 28 meV per La below parallel spins. The list leaves out further states, from +3.8 up."]}}